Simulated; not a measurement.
{"formula": "BeGeN2", "space_group": "I-42d", "property": "band gap", "method": {"name": "HSE06, without phonons or spin–orbit coupling, but for the values that name the coupling", "program": "dft"}, "notes": ["Coordinates of k are in the reciprocal axes of the conventional cell."], "values": {"band_gap_eV": 4.46, "gap_type": "indirect", "valence_top_at": "Γ", "conduction_bottom_at": "zone-boundary point k = (0, 0, 1)", "least_direct_gap_eV": 4.51, "least_direct_gap_at": "Γ", "band_gap_with_spin_orbit_eV": 4.46}, "measured": ["Measured on BeGeN2 (Pmc21): band gap 4.9 eV (powder, diffuse reflectance)."], "structure": {"cell": {"a": 4.177, "c": 8.429}, "sites": [["Be", "4a", 0, 0, 0], ["Ge", "4b", 0, 0, 0.5], ["N", "8d", 0.2321, 0.25, 0.125]], "relaxed_in": "r²SCAN", "starting_structure": "a calculated one from the Alexandria database"}, "ground_state": {"method": "r²SCAN", "program": "dft", "energy_above_hull_meV_per_atom": 0, "band_gap_eV": 3.79, "magnetic_order": "none"}, "notes_on_the_results": {"notes": ["Spin–orbit coupling doesn't change the gap in r²SCAN on this structure, and so is taken not to change HSE06's."], "on_the_method": {"known_error": "In our tests on crystals other than halides to which it gave 4 to 6 eV, HSE06 missed 14 measured band gaps by 0.4 eV on average, nearly always too narrow, and 28 edges of absorption by as much, either way."}}, "run_times": {"this_property": ["HSE06 single point with band energies (8 atoms, 75 k-points, bands at 1 k-point): 7 s on 16 vCPUs (AMD EPYC).", "r²SCAN+SOC single point with band energies (8 atoms, 128 k-points, with a search for the band edges over many further k-points): 9 s on 16 vCPUs (AMD EPYC).", "Together these used 4.3 vCPU-minutes.", "Of these, the runs added for a study of the band edges with spin–orbit coupling (methods run: r²SCAN+SOC) used 2.4 vCPU-minutes.", "A calculation may also rest on runs that weren't added for it."]}}